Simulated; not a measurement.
{"formula": "Cs2CrBr2Cl2", "space_group": "Cmce", "property": "band gap", "method": {"name": "HSE06, without phonons or spin–orbit coupling", "program": "dft", "known_error": "In our tests on 44 magnetic insulators of 3d metals, HSE06 missed the measured gap, mostly an edge of absorption, by 0.7 eV on average, and was usually too wide."}, "notes": ["The least direct gap is taken within one spin.", "HSE06's band edges were sought on its k-mesh, at points where the ground state's bands lie at or near their edges, and where its own levels pointed to a narrower gap. So a place that symmetry doesn't fix is usually taken from those bands, and is only rough.", "Excitations within a partly filled d shell can absorb light far below this gap.", "Coordinates of k are in the reciprocal axes of the conventional cell.", "The remaining notes are on the crystal's structure and ground state.", "r²SCAN+U+rVV10 can choose the wrong magnetic order, or give one to a crystal that really has none."], "caution": "The crystal's structure or ground state is in some doubt; see the notes after the results.", "structure": {"cell": {"a": 17.071, "b": 7.387, "c": 7.387}, "sites": [["Cs", "8d", 0.3631, 0, 0], ["Cr", "4a", 0, 0, 0], ["Br", "8d", 0.1519, 0, 0], ["Cl", "8f", 0, 0.2294, 0.2294]], "relaxed_in": "r²SCAN+U+rVV10 (U = 1 eV on Cr)", "starting_structure": "a calculated one, made by putting other elements into a structure from the Materials Project or the Crystallography Open Database and relaxing it with the learned potential PET-OMat"}, "values": {"band_gap_eV": 3.19, "gap_type": "indirect, but nearly direct", "valence_top_at": "near k = (0.95, 0.1, 0.26)", "conduction_bottom_at": "near k = (0, 0.57, 0)", "least_direct_gap_eV": 3.22, "least_direct_gap_at": "near k = (1, 0.33, 0)", "sizes_of_the_largest_moments_within_atomic_spheres_μB": {"Cr": 3.48}}, "ground_state": {"method": "r²SCAN+U+rVV10", "program": "dft", "energy_above_hull_meV_per_atom": 0, "band_gap_eV": 1.61, "magnetic_order": "ferromagnetic", "kind_of_order_is_decided_in_this_method": false}, "notes_on_the_results": {"notes": ["Both edges belong to the majority spin.", "The remaining notes are on the crystal's structure and ground state.", "The magnetic order is undecided, since the lowest states are too close to rank with confidence.", "The gap depends on the order: in r²SCAN+U+rVV10 and on the same k-points, another state, with opposed spins and no net moment, has a gap that is 0.05 eV wider."]}, "run_times": {"this_property": ["HSE06 single point with band energies (14 atoms, 3×3×3 k-mesh, bands at 10 k-points, spin-polarised): 70 s on 16 vCPUs (AMD EPYC)."]}}